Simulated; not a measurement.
{"material": "Y on GaN(000-1)", "family": "contacts to nitride semiconductors", "design": {"semiconductor": "GaN", "face": "(000-1)", "contact": "Y"}, "name": "Y on GaN(000-1)", "semiconductor": "GaN", "semiconductor_face": "(000-1)", "contact": "Y", "contact_structure": "hcp", "contact_space_group": "P6_3/mmc", "spin": "none, so any magnetic order is left out", "terminating_element": null, "segregated_element": null, "method": "Periodic cells of alternating semiconductor and contact, each with two interfaces and its own orientation of the contact, which takes the strain. The learned potential PET-MAD chose each cell's endings and arrangement. Our DFT code then relaxed all but the semiconductor's middle in r²SCAN (PAW, 480 eV). A barrier joins r²SCAN's Fermi level to the bulk's HSE06 band edges through the electrostatic potential in that middle, with spin–orbit coupling in the valence edge. It is the named face's, and the interface energy is the mean of that face's and the opposite one's. The interface energy is against the bulk semiconductor and the strained contact, whose strain energy is the learned potential's, at the chemical potentials given, which are in the middle of any range that is left free, and against the pure element for any added atoms. That with no reservoir has each cell at the potentials that favour it least, of those that the two crystals allow. A relaxation has settled once its forces are under 0.12 eV/Å and the next step promises under 0.03 eV, or once they are under 0.35 eV/Å and two steps have gained under 0.03 eV.", "check_against_measurements": {"summary": "This method failed its comparison with measurements on such contacts. Against published electron barriers of 13 contacts on GaN and AlN, it was 1.16 eV off (root mean square), though studies of n-type and p-type layers differ by more than that among themselves. Within one study, the difference between two contacts was 1.00 eV off, which is worse than the 0.42 eV of predicting none. AlGaN₂, BN, most compounds and interface energies are unchecked. That comparison came before the search was made to favour stoichiometric faces, and a rerun of most of its cases was still worse than predicting none. The calculated gaps of GaN and AlN are 3.15 and 5.61 eV, against a measured 3.43 (Liu et al., MRS Proceedings) and 6.02 (Physical Review B 82, 075208, 2010). So these values are this method's, and aren't known to be a real contact's.", "properties": {}}, "notes": ["on this polar face the barrier is rough, as the potential's slope in the semiconductor's middle is followed in a straight line to the face", "every interface is clean and at 0 K; the search lets the outer 3 to 4 Å of each crystal mix, which for a reactive metal can take up most or all of the contact, as that may be only 11 Å thick", "the search is short and can miss the lowest arrangement, and the barriers have no image lowering or band bending", "the k-mesh is shifted to leave out the zone's centre, so states at a band's very edge aren't sampled; a negative barrier means that the Fermi level lies in the band, and its size is rough", "VASP supplied the band edges' small steps from the k-mesh to the true extrema, and the spin–orbit shift", "in choosing the cells, any more or less N than a stoichiometric face has was priced at whichever end of the semiconductor's range of chemical potentials favours it least", "the search could add or remove outer atoms, so the element that meets the contact needn't be the one that usually ends this face"], "caution": "Some of these results are doubtful; see the notes after them.", "electron_barrier_eV": 0.31, "hole_barrier_eV": 2.84, "hse06_band_gap_eV": 3.15, "interface_energy_J_per_m2": -3.32, "interface_energy_with_no_reservoir_J_per_m2": -2.43, "values_are": "means over the cells", "cells_without_a_result": 0, "barrier_standard_error_eV": 0.27, "barrier_standard_error_is": "from the 0.27 eV by which such a contact's cells usually scatter", "chemical_potentials_against_the_elements_eV": {"Ga": -0.65, "N": -0.65, "Y": 0.0}, "cells": [{"contact_face": "(0001)", "contact_strains_percent": [-0.1, -0.1], "area_angstrom2": 35.2, "formula": "Ga32N38Y17", "electron_barrier_eV": 0.31, "hole_barrier_eV": 2.84, "interface_energy_J_per_m2": -3.32, "rough_electron_barrier_at_the_opposite_face_eV": 1.08, "depth_of_the_deepest_atom_whose_bonding_differs_from_the_bulks_angstrom": 5.2, "k_mesh": [6, 6, 1], "largest_force_eV_per_angstrom": 0.06, "relaxation_settled": true, "thickest_mixed_layer_angstrom": 4.4, "contact_atoms": 17, "contact_atoms_over_3.6_angstrom_from_the_semiconductors": 0, "structure_from_the_learned_potential": {"lattice_angstrom": [[6.377, 0.0, 0.0], [3.188, 5.523, 0.0], [-1.005, 1.984, 37.749]], "species": ["N", "N", "Y", "Y", "Y", "N", "N", "N", "Y", "Y", "Y", "Ga", "N", "N", "Ga", "N", "Ga", "Ga", "Ga", "Ga", "Ga", "Ga", "N", "N", "N", "N", "Ga", "Ga", "Ga", "Ga", "N", "N", "N", "N", "Ga", "Ga", "Ga", "Ga", "N", "N", "N", "N", "Ga", "Ga", "Ga", "Ga", "N", "N", "N", "N", "Ga", "Ga", "Ga", "Ga", "N", "N", "N", "N", "Ga", "Ga", "Ga", "Ga", "N", "N", "N", "N", "Ga", "Ga", "Ga", "Ga", "N", "N", "N", "N", "Y", "Y", "N", "Y", "Y", "Y", "N", "Y", "Y", "Y", "Y", "Y", "Y"], "cartesian_positions_angstrom": [[5.879, 1.589, -15.159], [5.865, 5.284, -15.168], [1.572, 1.526, -13.9], [4.873, 3.422, -13.962], [7.962, 5.346, -13.934], [1.586, 1.601, -11.712], [4.833, 3.375, -11.804], [8.003, 5.283, -11.768], [3.69, 1.508, -10.819], [6.884, 3.532, -10.836], [3.853, 5.197, -10.863], [2.918, 3.743, -8.402], [5.833, 5.179, -9.37], [7.909, 2.723, -7.485], [6.156, 3.873, -7.77], [9.624, 5.522, -7.457], [1.904, 0.721, -7.831], [5.366, 1.387, -8.306], [-0.022, -0.001, -5.502], [1.594, 2.76, -5.494], [3.16, -0.002, -5.578], [4.81, 2.776, -5.57], [4.759, 0.93, -4.909], [6.391, 3.687, -4.849], [1.572, 0.923, -4.861], [3.206, 3.671, -4.906], [4.783, 0.92, -2.917], [6.377, 3.682, -2.917], [1.594, 0.92, -2.917], [3.188, 3.682, -2.917], [0.0, 0.0, -2.277], [1.594, 2.761, -2.277], [3.188, 0.0, -2.277], [4.783, 2.761, -2.277], [0.0, 0.0, -0.32], [1.594, 2.761, -0.32], [3.188, 0.0, -0.32], [4.783, 2.761, -0.32], [4.783, 0.92, 0.32], [6.377, 3.682, 0.32], [1.594, 0.92, 0.32], [3.188, 3.682, 0.32], [4.783, 0.92, 2.277], [6.377, 3.682, 2.277], [1.594, 0.92, 2.277], [3.188, 3.682, 2.277], [0.0, 0.0, 2.917], [1.594, 2.761, 2.917], [3.188, 0.0, 2.917], [4.783, 2.761, 2.917], [-0.002, 0.004, 4.86], [1.592, 2.766, 4.862], [3.192, 0.002, 4.854], [4.787, 2.763, 4.856], [4.777, 0.925, 5.526], [6.372, 3.689, 5.526], [1.599, 0.919, 5.503], [3.194, 3.682, 5.504], [1.608, 0.914, 7.426], [3.204, 3.678, 7.429], [6.362, 3.697, 7.466], [4.769, 0.93, 7.466], [1.594, 2.763, 8.041], [0.002, 0.003, 8.06], [4.783, 2.763, 8.161], [3.185, 0.008, 8.175], [1.628, 2.738, 9.925], [3.233, 5.509, 9.952], [4.737, 2.788, 10.111], [3.133, 0.046, 10.134], [3.145, 3.7, 10.7], [1.537, 0.969, 10.746], [6.427, 3.655, 10.828], [4.835, 0.901, 10.865], [8.113, 4.496, 12.305], [6.482, 1.814, 12.367], [7.078, 3.451, 14.041], [5.108, 3.9, 15.087], [1.77, 1.902, 15.397], [8.007, 5.419, 15.474], [5.955, 5.502, 16.604], [0.816, -0.046, 18.073], [3.769, 1.754, 18.086], [6.902, 3.77, 18.161], [5.992, 1.853, 21.138], [2.804, 3.464, 21.137], [2.652, -0.102, 21.18]]}, "structure_relaxed_in_r2scan": {"lattice_angstrom": [[6.377, 0.0, 0.0], [3.188, 5.523, 0.0], [-0.775, 2.039, 37.838]], "species": ["N", "N", "Y", "Y", "Y", "N", "N", "N", "Y", "Y", "Y", "Ga", "N", "N", "Ga", "N", "Ga", "Ga", "Ga", "Ga", "Ga", "Ga", "N", "N", "N", "N", "Ga", "Ga", "Ga", "Ga", "N", "N", "N", "N", "Ga", "Ga", "Ga", "Ga", "N", "N", "N", "N", "Ga", "Ga", "Ga", "Ga", "N", "N", "N", "N", "Ga", "Ga", "Ga", "Ga", "N", "N", "N", "N", "Ga", "Ga", "Ga", "Ga", "N", "N", "N", "N", "Ga", "Ga", "Ga", "Ga", "N", "N", "N", "N", "Y", "Y", "N", "Y", "Y", "Y", "N", "Y", "Y", "Y", "Y", "Y", "Y"], "cartesian_positions_angstrom": [[5.927, 1.498, -15.248], [5.911, 5.235, -15.248], [1.611, 1.483, -13.896], [4.938, 3.348, -13.962], [7.973, 5.304, -13.914], [1.595, 1.518, -11.699], [4.85, 3.302, -11.806], [8.008, 5.238, -11.748], [3.706, 1.456, -10.86], [6.912, 3.458, -10.892], [3.87, 5.121, -10.902], [2.857, 3.72, -8.416], [5.799, 5.038, -9.328], [7.903, 2.673, -7.477], [6.052, 3.665, -7.853], [9.621, 5.467, -7.452], [1.93, 0.657, -7.833], [5.27, 1.218, -8.312], [-0.021, -0.01, -5.509], [1.592, 2.761, -5.505], [3.152, 0.035, -5.59], [4.824, 2.792, -5.548], [4.768, 0.94, -4.9], [6.403, 3.718, -4.848], [1.559, 0.932, -4.841], [3.204, 3.668, -4.889], [4.783, 0.92, -2.917], [6.377, 3.682, -2.917], [1.594, 0.92, -2.917], [3.188, 3.682, -2.917], [0.0, 0.0, -2.277], [1.594, 2.761, -2.277], [3.188, 0.0, -2.277], [4.783, 2.761, -2.277], [0.0, 0.0, -0.32], [1.594, 2.761, -0.32], [3.188, 0.0, -0.32], [4.783, 2.761, -0.32], [4.783, 0.92, 0.32], [6.377, 3.682, 0.32], [1.594, 0.92, 0.32], [3.188, 3.682, 0.32], [4.783, 0.92, 2.277], [6.377, 3.682, 2.277], [1.594, 0.92, 2.277], [3.188, 3.682, 2.277], [0.0, 0.0, 2.917], [1.594, 2.761, 2.917], [3.188, 0.0, 2.917], [4.783, 2.761, 2.917], [-0.022, 0.007, 4.87], [1.572, 2.768, 4.87], [3.172, 0.004, 4.863], [4.766, 2.765, 4.864], [4.756, 0.929, 5.52], [6.35, 3.691, 5.52], [1.578, 0.923, 5.497], [3.172, 3.684, 5.498], [1.564, 0.919, 7.438], [3.159, 3.68, 7.439], [6.318, 3.699, 7.476], [4.724, 0.935, 7.478], [1.548, 2.768, 8.037], [-0.043, 0.006, 8.035], [4.736, 2.769, 8.152], [3.139, 0.01, 8.159], [1.562, 2.746, 9.95], [3.159, 5.509, 9.949], [4.672, 2.794, 10.138], [3.075, 0.045, 10.149], [3.072, 3.714, 10.695], [1.469, 0.962, 10.713], [6.359, 3.659, 10.814], [4.774, 0.898, 10.793], [8.015, 4.507, 12.376], [6.42, 1.765, 12.411], [7.23, 3.2, 13.988], [5.41, 3.773, 15.218], [2.108, 1.8, 15.274], [8.269, 5.419, 15.601], [6.227, 5.481, 16.696], [1.149, -0.009, 18.144], [4.045, 1.721, 18.145], [7.228, 3.742, 18.245], [6.284, 1.864, 21.234], [3.083, 3.391, 21.194], [2.95, -0.129, 21.306]]}}], "notes_on_the_results": {"notes": ["in cell 1 one or more of the contact's atoms have at least four N neighbours, as in their nitride, which the mixed layer's thickness can miss; the barrier is that of this reacted interface", "in cell 1 the two interfaces together hold much more N than the semiconductor's formula gives, as the search could add and remove atoms; a real contact with less N to draw on could have another barrier", "in cell 1 none of the contact's atoms is clear of the semiconductor's, so the Fermi level is the reacted layer's, which needn't be a metal", "in its cell the two crystals have mixed, so the interface isn't abrupt: the barrier there is that of the mixed layer found, and not of the contact's own crystal and face, and the interface energy includes the heat of that reaction, as far as this thin cell and short search let it go", "the search could add or remove atoms at the chemical potentials given, as if from a reservoir, and the interface energy includes what that gained; had the two crystals been their only source, with pure elements left over, the same cells would give −2.43 J/m², or less if those elements reacted in turn"]}, "run_times": ["structure search with the learned potential PET-MAD (87 atoms): 641 s on 16 vCPUs (AMD EPYC).", "r²SCAN relaxation in our DFT code (87 atoms): 80 s on 16 vCPUs (AMD EPYC).", "r²SCAN single point in our DFT code (87 atoms): 433 s on 16 vCPUs (Intel Xeon)."]}